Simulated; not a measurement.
{"formula": "Ca2FePtO6", "space_group": "P2_1/c", "property": "orbital make-up of the electronic states", "method": {"name": "r²SCAN+U (U = 2.5 eV on Fe), with Löwdin's projections of the states", "program": "our DFT code", "known_error": "In our tests on eleven compounds of Cr to Ni, VASP's U, which acts on other orbitals than our DFT code's, gave the d states 1 to 9 points more of the valence edge, in one made the lowest empty state another band's, and moved the d states' centre up by up to 0.4 eV and the anion's p down by up to 0.6 in the five where those were compared, while another choice of orbitals often changes a share by 10 to 60% of itself."}, "notes": ["Our DFT code projects the states on free atoms' orbitals, made orthogonal by Löwdin's method, and our own script averages over energy, so counts and shares are approximate.", "A shell's centre is the mean energy of the middle 80% of its filled states, over all its element's atoms, and its marks are the means around their 10% and 90% points. Its count includes its share of the bonds, so a formally empty shell has one too.", "What a shell has below the lowest energy that is counted, as in the 2s bands of N, O and F, is left out, so its count can be short.", "Energies are from the Fermi level, and states are counted down to −12 eV. A shell may have gaps between its marks, so its centre is a mean and needn't be a level. Weight in a distant band can pull a mark far out, and the centre too.", "The U lowers the filled states of the shell that it acts on and raises the empty ones, so these figures depend on its size.", "Densities of states are of both spins, and are converged to about 5%, except beside narrow peaks and in dips. Those at the Fermi level are averaged over about 0.1 eV, so beside a steep edge they take in its tail.", "The rest of the states lies in shells that aren't named, such as most elements' outer s, or in no orbital, as between the atoms. Most metals' empty p shells aren't projected on, so their neighbours' counts and shares take in part of that weight.", "The empty d shell of Ca is projected on for the shares, and not for the counts.", "The d shell of Ca is wide enough to take in part of the neighbours' states, so its weight at the Fermi level can be too high.", "These states are calculated without spin–orbit coupling, which would split Pt 5d.", "The remaining notes are on the crystal's structure and ground state.", "r²SCAN+U can choose the wrong magnetic order, or give one to a crystal that really has none."], "caution": "The crystal's structure or ground state is in some doubt; see the notes after the results.", "values": {"filled_shells": {"Fe 3d": {"electrons_per_atom": 5.7, "centre_eV": -5.9, "lower_mark_eV": -7.5, "upper_mark_eV": -2.0}, "Pt 5d": {"electrons_per_atom": 7.4, "centre_eV": -4.34, "lower_mark_eV": -6.7, "upper_mark_eV": -0.3}, "O 2p": {"electrons_per_atom": 5.1, "centre_eV": -2.86, "lower_mark_eV": -6.1, "upper_mark_eV": -0.8}}, "states_at_the_fermi_level_per_eV_per_atom": 0.5, "mean_states_per_eV_per_atom_in_ranges_from_the_fermi_level": {"−1.5 to 0 eV": 0.65, "−0.3 to 0 eV": 0.75, "0 to 0.3 eV": 0.32, "0 to 1.5 eV": 0.066}, "shares_at_the_fermi_level_percent": {"O 2p": 62, "Pt 5d": 31, "Fe 3d": 3, "Ca 3d": 2, "the rest": 2}, "states_at_the_fermi_level_per_eV_per_atom_of_its_element": {"Ca 3d": 0.055, "Fe 3d": 0.13, "Pt 5d": 1.55, "O 2p": 0.51}}, "structure": {"cell": {"a": 5.378, "b": 5.535, "c": 9.346, "beta": 125.05}, "sites": [["Ca", "4e", 0.2639, 0.0564, 0.75], ["Fe", "2a", 0, 0, 0], ["Pt", "2d", 0.5, 0, 0.5], ["O", "4e", 0.1577, 0.0266, 0.2503], ["O", "4e", 0.2487, 0.703, 0.0483], ["O", "4e", 0.3499, 0.2038, 0.0476]], "relaxed_in": "r²SCAN+U (U = 2.5 eV on Fe)", "starting_structure": "a calculated one from the Alexandria database"}, "ground_state": {"method": "r²SCAN+U", "program": "our DFT code", "energy_above_hull_meV_per_atom": 21, "magnetic_order": "antiferromagnetic"}, "notes_on_the_results": {"notes": ["Within 1.5 eV of the Fermi level the density of states, per eV and atom and averaged over about 0.1 eV, is highest (1.15) at the lower end of that range. Within 1.5 eV of the Fermi level it is lowest (0.000) at +1.20 eV.", "The remaining notes are on the crystal's structure and ground state.", "The electrons with a U may settle in several states, and this is the lowest that a search found in this cell.", "The crystal comes out as a metal with its U, which suits insulators: a U favours moments, and an order of charges or orbitals that would open a gap can be missed."]}, "run_times": {"this_property": ["Our DFT code, r²SCAN+U single point with density of states, 2 runs (40 atoms, 112 k-points, 768-point k-mesh for the density of states, spin-polarised): 15 min each on 16 vCPUs (AMD EPYC).", "Of these, the runs added for the analysis of the shells (methods run: r²SCAN+U) used 4.1 vCPU-hours.", "Of these, the runs added for the analysis of the Fermi level (methods run: r²SCAN+U) used 4.1 vCPU-hours.", "A calculation may also rest on runs that weren't added for it."]}}